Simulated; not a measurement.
{"fragment": "Mo(CH2CHCH2)4", "formula": "MoC12H20", "covered_by": "CH2CHCH2*, 5 in the cell, or 2.9 a nm²", "face": "Mo(110)", "about": "Part of a network of reactions for the thermal atomic layer deposition of Mo on itself. The slab was cut from the crystal at rev-vdW-DF2's lattice (a = 3.149 Å), and is 6.7 Å thick, with its lowest 50% of atoms held. In rev-vdW-DF2's tests of this slab with Cl, CO and an adatom, a finer k-mesh than the energies' moved an energy of adsorption by up to 0.03 eV (1.5%), a wider cell (where the site was the same) by 0.02 eV (0.8%), and more held layers by 0.02 eV (0.9%), where the percentages are of those energies' mean size. ", "method": "Plane-wave PAW DFT in our DFT code. rev-vdW-DF2 made the structures and vibrations, from starts that learned potentials proposed, and r²SCAN+rVV10, optB88-vdW and RPBE are single points on those structures. optB88-vdW is close kin to rev-vdW-DF2, so their agreement shows little. RPBE has no dispersion, so it binds large fragments too weakly, to the slab and to each other. A star marks what is adsorbed. Energies are electronic, with no zero-point energy unless they say so. PET-MAD ran with D3 dispersion. The slab is Mo100, with its lowest 50 atoms held, in a cell of 1.75 nm² by 30 Å, with a dipole correction. Its k-mesh is 2×2 shifted for structures and 3×3 for energies, which are extrapolated from a Gaussian smearing of 0.2 eV. Each energy had a search for lower electronic states. rev-vdW-DF2's also tested for a magnet, and the other methods have spin only where it found one. In a bond or a structure the slab's atoms are marked (s) and the layer's (l), and z is from the slab's highest atom under the layer alone. Atoms count as bonded within 1.22 times the sum of their covalent radii plus 0.1 Å, and hollows of different stacking aren't told apart. Wavenumbers are with the slab held still, so by the reduced mass the stretch of a bond to one of its atoms is too low, by up to about half where that atom is much the lighter. The layer is held still too, so the stretch of a heavy atom's bond to one of its light atoms can be several times too low. The layer's copies are spectators, and whatever the equation names is added to them. Every structure has that same count, which stay whole on the slab but are arranged anew, and its energy is taken against the layer alone, as its own search arranged it, which needn't be the lowest way. What is added can squeeze the spectators into the rest of a small cell, which can cost more than on a wide face at this coverage. Only a metal atom that is added, bare or in a complex, may bond to spectators, and not if one of its ligands is their like. Any other bond to one counts as another species, and so as another step. Whether such a layer would form, or last at a process's temperature, isn't tested here.", "the_layer_alone_in_rev-vdW-DF2": {"copies_by_their_bonds": {"C to 1 Mo; C to 2 Mo; C to 3 Mo; H to 1 Mo (×2)": 5}}, "known_errors": ["Against 9 binding energies of H, O and small molecules on Ru, Rh and Ir, derived from measurements, the mean absolute error was 0.33 eV (29% of the mean size) in rev-vdW-DF2, 0.49 (43%) in r²SCAN+rVV10, 0.33 (29%) in optB88-vdW and 0.29 (25%) in RPBE. In rev-vdW-DF2, all of them were too strong. RPBE's error is mostly that of NH₃ and two alkanes, which it binds too weakly or not at all. In rev-vdW-DF2, 7 differences between them of over 0.2 eV (0.61 on average) were 25% off, and 100% had the right sign. So rev-vdW-DF2 missed our pass mark (0.2 eV and 25%, with differences under 50% off and 85% right in sign). Trends between faces are barely tested. No measured case had a halogen, a precursor or a large ligand, or was on Mo or a compound.", "In all 26 whole reactions that were checked against tabulated enthalpies (of metal halides, carbonyls and RuO₄), all four methods put the way from the gaseous precursor to the film too far uphill, by a mean 1.6 to 1.9 eV a molecule (47% to 57% of the mean size). Their spread doesn't show this error, and how it's shared among the steps is unknown.", "That check is of clean faces. Among spectators only two values were checked, water's binding among O on Ru and CO's barrier to burning among O on Rh (with 0.44 of a layer, against the measured 0.5), and the mean absolute error was 0.18 eV (20% of the mean size) in rev-vdW-DF2, 0.33 (37%) in r²SCAN+rVV10, 0.18 (21%) in optB88-vdW and 0.27 (30%) in RPBE. These are too few for a pass.", "A lower arrangement may exist. A fragment that is no step's reactant has seldom had such a start.", "Of 161 random states and tops on covered faces, a search twice as long from another seed found one lower by over 0.1 eV for 29 (18%), by 1.12 eV at most, and only a higher one for 25. It found one for 1 of the 2 that had none.", "In 14 random cases with no spin in the narrower cells, VASP's r²SCAN+rVV10 gave the saddles' heights over their two ends within 0.008 eV of this program's on average (1.0% of their mean size), and 0.04 eV at worst."], "search": "The learned potential PET-MAD relaxed 56 starts, and then 32 changes to the lowest. The starts brought the free molecule down onto the layer or into a hole in it, or took its poses from the clean face, so a lower form may lie behind a barrier. Some were set aside, as it broke up (4 starts). Another learned potential relaxed the lowest again. DFT relaxed 6 of the proposed structures.", "reaction": "Mo(CH2CHCH2)4(g) → Mo(CH2CHCH2)4*", "its_energy_eV": {"covered": {"rev-vdW-DF2": -0.98, "r²SCAN+rVV10": -1.22, "optB88-vdW": -1.13, "RPBE": 1.2, "range": "2.42 eV, 214% of their mean size (0.24 eV without RPBE)", "signs": "differ, but only by RPBE's"}, "clean": {"rev-vdW-DF2": -2.42, "r²SCAN+rVV10": -2.95, "optB88-vdW": -2.16, "RPBE": -0.26}}, "rise_from_the_clean_face_eV": {"rev-vdW-DF2": 1.43, "r²SCAN+rVV10": 1.73, "optB88-vdW": 1.03, "RPBE": 1.47, "range": "0.70 eV, 49% of their mean size (0.70 eV without RPBE)", "signs": "agree"}, "in_rev-vdW-DF2": {"bonded": "C to 3 Mo (×2); H to 1 Mo (×2); C to 1 Mo", "bonded_on_the_clean_face": "C to 3 Mo (×3); C to 1 Mo (×2); H to 1 Mo (×3); C to 2 Mo", "bonds_to_the_slab_Å": {"C18–Mo(s)": [2.26, 2.44, 2.59], "H19–Mo(s)": [2.15], "C21–Mo(s)": [2.35], "C23–Mo(s)": [2.39, 2.44, 2.56], "H24–Mo(s)": [2.14]}, "own_bonds_Å": {"Mo1–C2": 2.33, "Mo1–C5": 2.28, "C2–C5": 1.41, "Mo1–C7": 2.3, "C5–C7": 1.42, "Mo1–C10": 2.3, "Mo1–C13": 2.27, "C10–C13": 1.42, "Mo1–C15": 2.36, "C13–C15": 1.41, "Mo1–C21": 2.24, "C18–C21": 1.5, "Mo1–C23": 2.53, "C21–C23": 1.52, "Mo1–C26": 2.32, "Mo1–C29": 2.29, "C26–C29": 1.42, "Mo1–C31": 2.37, "C29–C31": 1.4}, "bader_charge_e": -1.01, "bader_charges_e": {"Mo1": 1.36, "C2": -0.18, "C5": -0.1, "C7": -0.21, "C10": -0.17, "C13": -0.1, "C15": -0.16, "C18": -0.41, "C21": -0.25, "C23": -0.48, "C26": -0.17, "C29": -0.14, "C31": -0.16}, "work_function_eV": {"the_layer_alone": 3.57, "with_it": 3.71}, "wavenumbers_cm-1": "43 46 60 81 98 114 170 176 199 205 238 259 267 277 290 308 320 325 348 353 366 382 389 408 411 433 466 524 543 565 571 594 649 735 742 751 760 769 776 790 846 855 863 873 888 907 909 911 913 917 929 953 976 997 1002 1004 1008 1015 1033 1075 1121 1189 1195 1203 1216 1223 1239 1251 1256 1300 1390 1391 1402 1455 1458 1468 1488 1493 1503 2625 2696 2787 2802 2943 2946 2965 2995 3013 3030 3035 3036 3037 3050 3056 3092 3101 3107 3117 3129", "to_the_nearest_spectators_Å": ["H9–H(l) 2.21", "H20–H(l) 2.22", "H3–H(l) 2.27"], "structure_Å": "Mo1 0.00 0.00 4.25; C2 -0.94 -2.13 4.33; H3 -0.82 -2.47 3.29; H4 -0.61 -2.84 5.08; C5 -1.91 -1.17 4.67; H6 -2.26 -1.13 5.71; C7 -2.25 -0.13 3.76; H8 -2.90 0.67 4.12; H9 -2.41 -0.37 2.70; C10 0.09 0.15 6.55; H11 1.07 0.48 6.90; H12 -0.29 -0.72 7.09; C13 -0.87 1.07 6.06; H14 -1.93 0.85 6.21; C15 -0.55 2.10 5.16; H16 -1.38 2.64 4.70; H17 0.38 2.67 5.23; C18 -0.84 2.05 1.72; H19 -1.90 1.74 1.96; H20 -0.72 3.07 2.14; C21 0.16 1.09 2.30; H22 1.17 1.51 2.33; C23 0.11 -0.33 1.75; H24 -0.87 -0.84 1.91; H25 0.92 -1.02 2.08; C26 1.79 -1.44 4.56; H27 1.90 -1.60 5.64; H28 1.82 -2.35 3.97; C29 2.25 -0.24 3.96; H30 2.53 -0.26 2.89; C31 2.12 1.00 4.60; H32 2.35 1.90 4.03; H33 2.28 1.10 5.67; Mo(s) -2.33 1.42 -0.12; Mo(s) -0.49 3.86 -0.09; Mo(s) 0.39 1.32 -0.03; Mo(s) -1.42 -1.19 -0.12; Mo(s) 1.33 -1.20 -0.11; H(l) -4.46 -0.92 2.09; H(l) -2.66 3.79 2.93; H(l) -1.30 -4.43 2.26"}, "notes": ["Mo(CH2CHCH2)4* is bound differently on the clean face (C to 3 Mo (×3); C to 1 Mo (×2); H to 1 Mo (×3); C to 2 Mo), so the two faces' values are of unlike states."], "run_times": ["a search for a fragment's layers with the learned potential PET-MAD (188 atoms): 5,809 s on 16 vCPUs (Intel Xeon).", "anneals by molecular dynamics, and relaxations with a learned potential, and not DFT (140 atoms): 139 s on one shared H100.", "relaxations with a learned potential, and not DFT, 2 runs (140 to 173 atoms): 2 s each on one shared H100.", "rev-vdW-DF2 relaxation of a slab in our DFT code, 10 runs (140 to 173 atoms): 140 to 1,225 s each on 16 vCPUs (AMD EPYC, Intel Xeon).", "rev-vdW-DF2 single point on a slab in our DFT code, with a search for lower electronic states, 2 runs (140 atoms): 76 to 727 s each on 16 vCPUs (AMD EPYC).", "a search for a fragment's poses with the learned potential PET-MAD (133 atoms): 1,931 s on 16 vCPUs (AMD EPYC).", "a search for a fragment's poses among spectators with the learned potential PET-MAD (173 atoms): 694 s on 16 vCPUs (AMD EPYC).", "a run of our DFT code that needed more memory, 3 runs (140 to 173 atoms): 206 to 2,669 s each on 16 vCPUs (AMD EPYC).", "rev-vdW-DF2 relaxation of a slab in our DFT code (173 atoms): 1,410 s on 32 vCPUs (AMD EPYC).", "rev-vdW-DF2 single point on a slab in our DFT code, with a search for lower electronic states, 2 runs (140 to 173 atoms): 336 to 495 s each on 32 vCPUs (AMD EPYC, Intel Xeon).", "r²SCAN+rVV10 single point on a slab in our DFT code, with a search for lower electronic states, 2 runs (140 to 173 atoms): 563 to 653 s each on 16 vCPUs (Intel Xeon).", "optB88-vdW single point on a slab in our DFT code, with a search for lower electronic states, 2 runs (140 to 173 atoms): 215 to 246 s each on 16 vCPUs (Intel Xeon).", "RPBE single point on a slab in our DFT code, with a search for lower electronic states, 2 runs (140 to 173 atoms): 165 to 384 s each on 16 vCPUs (AMD EPYC, Intel Xeon).", "rev-vdW-DF2 force constants of an adsorbate by finite differences in our DFT code, 6 runs (173 atoms): 1,381 to 5,875 s each on 16 vCPUs (AMD EPYC, Intel Xeon)."]}